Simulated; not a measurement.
{"formula": "C11H21O2P", "space_group": "P-1", "property": "band gap under pressure", "method": {"name": "r²SCAN+rVV10, from cells of slightly less and more volume with the shape and atoms relaxed, at 0 K", "program": "dft", "known_error": "In our tests of r²SCAN on nine mostly stiff crystals without moments, the gap's dE/d ln V was on average 1.0 eV from the measured one and its dE/dP 7 meV per GPa, though a soft crystal's error per GPa can be many times that."}, "notes": ["Its molecules, chains or layers are only weakly bound to one another, so the modulus, and any slope per GPa, is rough.", "The remaining notes are on the crystal's structure and ground state.", "In a crystal of molecules, the gap in r²SCAN+rVV10 was typically 35 to 45% narrower than by G₀W₀ in our tests."], "caution": "Some of these results are doubtful; see the notes after them.", "values": {"gap_slope_with_pressure_meV_per_GPa": -41.2, "gap_slope_with_log_volume_eV": 0.41, "least_direct_gap_slope_with_log_volume_eV": 0.34, "hydrostatic_bulk_modulus_GPa": 10.0}, "structure": {"cell": {"a": 6.077, "b": 8.42, "c": 11.71, "alpha": 78.86, "beta": 86.05, "gamma": 80.18}, "sites": [["C", "2i", 0.0103, 0.0931, 0.1339], ["C", "2i", -0.0005, 0.7758, 0.3724], ["C", "2i", 0.0463, 0.8626, 0.6618], ["C", "2i", 0.1105, 0.0467, 0.255], ["C", "2i", 0.1387, 0.8632, 0.299], ["C", "2i", 0.2146, 0.6074, 0.135], ["C", "2i", 0.3382, 0.1035, 0.2503], ["C", "2i", 0.3511, 0.7376, 0.2906], ["C", "2i", 0.4036, 0.4904, 0.7838], ["C", "2i", 0.4157, 0.659, 0.1809], ["C", "2i", 0.4824, 0.2212, 0.915], ["H", "2i", 0.0132, 0.1022, 0.4267], ["H", "2i", 0.0089, 0.7739, 0.8948], ["H", "2i", 0.0482, 0.7309, 0.6889], ["H", "2i", 0.1155, 0.0362, 0.0689], ["H", "2i", 0.0849, 0.7129, 0.1087], ["H", "2i", 0.1548, 0.9429, 0.8634], ["H", "2i", 0.1409, 0.5188, 0.2007], ["H", "2i", 0.2164, 0.888, 0.661], ["H", "2i", 0.2335, 0.2756, 0.5206], ["H", "2i", 0.2661, 0.5503, 0.059], ["H", "2i", 0.2615, 0.4541, 0.7485], ["H", "2i", 0.3052, 0.6385, 0.5152], ["H", "2i", 0.3173, 0.2363, 0.2217], ["H", "2i", 0.3415, 0.546, 0.8593], ["H", "2i", 0.3374, 0.183, 0.8839], ["H", "2i", 0.4096, 0.0741, 0.3364], ["H", "2i", 0.3981, 0.8884, 0.0539], ["H", "2i", 0.4573, 0.0465, 0.1902], ["H", "2i", 0.4259, 0.2802, 0.9896], ["H", "2i", 0.4674, 0.5841, 0.7183], ["H", "2i", 0.4998, 0.7776, 0.316], ["P", "2i", 0.2201, 0.6099, 0.4128], ["O", "2i", 0.2077, 0.1841, 0.5865], ["O", "2i", 0.2117, 0.4308, 0.4206]], "relaxed_in": "r²SCAN+rVV10", "starting_structure": "a measured one from the Crystallography Open Database"}, "ground_state": {"method": "r²SCAN+rVV10", "program": "dft", "energy_above_hull_meV_per_atom": 126, "band_gap_eV": 4.36, "magnetic_order": "none"}, "notes_on_the_results": {"notes": ["With 2% less and more volume (steps of 0.02 in ln V), and the shape and atoms relaxed, the pressure changes by +0.22 and −0.18 GPa, which is a bulk modulus of 10.0 GPa. Each 1% of volume changes a by 0.49%, b by 0.24% and c by 0.33%, and the angles too.", "The r²SCAN+rVV10 gap changes by −8 meV when squeezed and by +9 meV when stretched, so dE/d ln V is 0.41 eV and dE/dP is −41.2 meV per GPa.", "The least direct gap changes by −7 meV when squeezed and by +7 meV when stretched, so its dE/d ln V is 0.34 eV and its dE/dP is −33.7 meV per GPa.", "A slope of under 1 eV in the volume is within the method's error, so even its sign is unsure.", "The remaining notes are on the crystal's structure and ground state.", "Its volume ends 6% smaller than in the measured structure from which it began. The calculation leaves out thermal and zero-point expansion."]}, "run_times": {"this_property": ["r²SCAN+rVV10 relaxation in a fixed cell, 11 runs (70 atoms, 72 k-points): from 52 s (1 step) to 5.2 min (11 steps) on 16 vCPUs (Intel Xeon), summing to 23 min.", "r²SCAN+rVV10 single point with band energies, 3 runs (70 atoms): from 22 s (24 k-points, bands at 46 k-points) to 32 s (18 k-points, bands at 46 k-points) on 16 vCPUs (Intel Xeon), summing to 80 s.", "Together these used 6.4 vCPU-hours."]}}